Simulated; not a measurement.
{"formula": "Zn5Se4S", "space_group": "P3m1", "property": "spin–orbit splittings at the band edges", "method": {"name": "r²SCAN with spin–orbit coupling", "program": "dft", "known_error": "In our tests on 11 semiconductors with no atom heavier than tellurium, r²SCAN's split-off energies were typically 5% under the measured ones (in Carrier and Wei, arXiv:cond-mat/0403409), while its gaps are usually too narrow, and its spin splittings have had only one test against measurement (Sakano et al., arXiv:1205.3005)."}, "notes": ["The bands, and so the gap, were made self-consistent with spin–orbit coupling, with no atom moved.", "The remaining notes are on the crystal's structure and ground state.", "The gap in r²SCAN is typically 20 to 30% too narrow, by our tests."], "values": {"r²SCAN_gap_without_the_coupling_eV": 1.92, "r²SCAN_gap_with_the_coupling_eV": 1.8, "valence_top_at": "Γ", "conduction_bottom_at": "Γ", "valence_spin_splitting_meV": 0, "valence_spin_splitting_coefficient_α_eV_Å": "under 0.05", "conduction_spin_splitting_meV": 0, "conduction_spin_splitting_coefficient_α_eV_Å": "under 0.05"}, "measured": ["Measured on ZnS0.2Se0.8 (P63mc): band gap 2.84 eV (nanostructure, UV-vis absorption edge)."], "structure": {"cell": {"a": 3.962, "c": 32.532}, "sites": [["Zn", "1a", 0, 0, 0], ["Zn", "1a", 0, 0, 0.1954], ["Zn", "1a", 0, 0, 0.3905], ["Zn", "1a", 0, 0, 0.5936], ["Zn", "1a", 0, 0, 0.7967], ["Zn", "1b", "1/3", "2/3", 0.0934], ["Zn", "1b", "1/3", "2/3", 0.2888], ["Zn", "1b", "1/3", "2/3", 0.4921], ["Zn", "1b", "1/3", "2/3", 0.6952], ["Zn", "1b", "1/3", "2/3", 0.8982], ["Se", "1a", 0, 0, 0.1197], ["Se", "1a", 0, 0, 0.3151], ["Se", "1a", 0, 0, 0.5182], ["Se", "1a", 0, 0, 0.7213], ["Se", "1a", 0, 0, 0.9243], ["Se", "1b", "1/3", "2/3", 0.4166], ["Se", "1b", "1/3", "2/3", 0.6197], ["Se", "1b", "1/3", "2/3", 0.8228], ["S", "1b", "1/3", "2/3", 0.0215], ["S", "1b", "1/3", "2/3", 0.2169]], "relaxed_in": "r²SCAN", "starting_structure": "a calculated one from the Alexandria database"}, "ground_state": {"method": "r²SCAN", "program": "dft", "energy_above_hull_meV_per_atom": 12, "magnetic_order": "none"}, "notes_on_the_results": {"notes": ["Without the coupling, neither edge is a threefold level that lies clear of the other bands, so no split-off energy is given.", "Spins at the valence edge: the band's two branches lie within 1 meV of each other. Near Γ they have no splitting that is linear in k, or one with a coefficient under 0.05 eV Å.", "Spins at the conduction edge: the band's two branches lie within 1 meV of each other. Near Γ they have no splitting that is linear in k, or one with a coefficient under 0.05 eV Å. The fit gives about 0.009, which is too small to be resolved here."]}, "run_times": {"this_property": ["r²SCAN+SOC single point with band energies (20 atoms, 36 k-points, with a search for the band edges over many further k-points): 90 s on 16 vCPUs (AMD EPYC)."]}}